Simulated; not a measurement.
{"formula": "Pt12Sn3Bi", "space_group": "P4/mmm", "property": "plasma frequency and Fermi velocity", "method": {"name": "r²SCAN", "program": "The DFT code and BoltzTraP2 26.3.1", "known_error": "In our tests on 28 metals, its plasma frequencies missed the measured ones by 13% in the median and were mostly too high, most of all in the magnets Fe and FeSn, at 1.7 and 2.6 times the measured."}, "notes": ["BoltzTraP2 interpolated the bands from 90 irreducible k-points. The sums over the Fermi surface are at 300 K, without spin–orbit coupling. The plasma frequency is Drude's, unscreened. All electrons are taken to have one mean free path λ, which isn't calculated. Correlations that make electrons heavier are left out."], "values": {"plasma_frequency_eV": 2.28, "rms_fermi_velocity_1e5_m_per_s": 3.6, "resistivity_times_mean_free_path_1e-16_ohm_m2": 37.1, "lowest_plasma_frequency_eV": 1.8, "highest_plasma_frequency_eV": 2.49, "resistivity_times_mean_free_path_along_best_axis_1e-16_ohm_m2": 31.2, "resistivity_times_mean_free_path_along_worst_axis_1e-16_ohm_m2": 59.8}, "structure": {"cell": {"a": 4.056, "c": 16.194}, "sites": [["Pt", "1a", 0, 0, 0], ["Pt", "1b", 0, 0, 0.5], ["Pt", "2g", 0, 0, 0.2471], ["Pt", "4i", 0, 0.5, 0.1235], ["Pt", "4i", 0, 0.5, 0.3679], ["Sn", "1c", 0.5, 0.5, 0], ["Sn", "2h", 0.5, 0.5, 0.245], ["Bi", "1d", 0.5, 0.5, 0.5]], "relaxed_in": "r²SCAN", "starting_structure": "a calculated one from the Alexandria database"}, "ground_state": {"method": "r²SCAN", "program": "dft", "energy_above_hull_meV_per_atom": 49, "magnetic_order": "none"}, "notes_on_the_results": {"notes": ["The plasma frequency is 2.49 eV in the ab plane and 1.80 along c, with a root mean square of 2.28. On their own k-mesh, these sums have 0.26 states per eV and atom at the Fermi level.", "The resistivity times λ is 31.2 × 10⁻¹⁶ Ω m² in the ab plane and 59.8 along c, with a harmonic mean of 37.1."]}, "run_times": {"this_property": ["r²SCAN single point with band energies, 3 runs (16 atoms, 196 k-points): from 18 s (bands at 40 k-points) to 28 s (bands at 320 k-points) on 16 vCPUs, summing to 72 s.", "BoltzTraP2, band interpolation and Boltzmann transport, 2 runs (16 atoms, 11 bands): 4 s (40 irreducible k-points) and 5 s (90 irreducible k-points) on 4 vCPUs (AMD EPYC).", "Together these used 20 vCPU-minutes."]}}